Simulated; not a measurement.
{"material": "Mo₃Ge on H-terminated diamond(111)", "family": "contacts to diamond", "design": {"semiconductor": "diamond", "face": "(111)", "contact": "Mo3Ge", "termination": "H"}, "name": "Mo₃Ge on H-terminated diamond(111)", "semiconductor": "diamond", "semiconductor_face": "(111)", "contact": "Mo3Ge", "contact_structure": "A15", "contact_space_group": "Pm-3n", "spin": "none, so any magnetic order is left out", "terminating_element": "H", "segregated_element": null, "method": "Periodic cells of alternating semiconductor and contact, each with two interfaces and its own orientation of the contact, which takes the strain. The learned potential PET-MAD chose each cell's endings and arrangement. Our DFT code then relaxed all but the semiconductor's middle in r²SCAN (PAW, 480 eV). A barrier joins r²SCAN's Fermi level to the bulk's HSE06 band edges through the electrostatic potential in that middle, with spin–orbit coupling in the valence edge. It and the interface energy are means of the cell's two interfaces. The interface energy is against the bulk semiconductor and the strained contact, whose strain energy is the learned potential's, at the chemical potentials given, which are in the middle of any range that is left free, and against the pure element for any added atoms. That with no reservoir has each cell at the potentials that favour it least, of those that the two crystals allow. A relaxation has settled once its forces are under 0.12 eV/Å and the next step promises under 0.03 eV, or once they are under 0.35 eV/Å and two steps have gained under 0.03 eV.", "check_against_measurements": {"summary": "This method failed its comparison with measurements on such contacts. Against published hole barriers of 38 contacts on bare or terminated diamond, it was 0.62 eV off (root mean square), and 0.31 eV too high on average. The difference between two contacts or terminations was 0.66 eV off, which ties with the 0.67 eV of predicting none. Compounds and interface energies are unchecked. That comparison came before terminated faces were made to keep their order, and a rerun of most of those cases was no better. The calculated gap is 5.30 eV, against a measured 5.47 (as quoted by Baumann and Nemanich, Journal of Applied Physics 83, 2072, 1998). So these values are this method's, and aren't known to be a real contact's.", "properties": {}}, "notes": ["every interface is clean and at 0 K; the search lets the outer 3 to 4 Å of each crystal mix, which for a reactive metal can take up most or all of the contact, as that may be only 11 Å thick", "the search is short and can miss the lowest arrangement, and the barriers have no image lowering or band bending", "the k-mesh is shifted to leave out the zone's centre, so states at a band's very edge aren't sampled; a negative barrier means that the Fermi level lies in the band, and its size is rough", "VASP supplied the band edges' small steps from the k-mesh to the true extrema, and the spin–orbit shift", "each face has one terminating atom for each of its outer atoms, and the search favoured arrangements that keep that layer on it under the contact"], "caution": "Some of these results are doubtful; see the notes after them.", "electron_barrier_eV": 4.77, "hole_barrier_eV": 0.53, "hse06_band_gap_eV": 5.3, "interface_energy_J_per_m2": 1.31, "interface_energy_with_no_reservoir_J_per_m2": 1.38, "values_are": "means over the cells", "cells_without_a_result": 0, "barrier_standard_error_eV": 0.1, "barrier_standard_error_is": "from the 0.14 eV by which such a contact's cells usually scatter", "chemical_potentials_against_the_elements_eV": {"C": 0.0, "Mo": -0.11, "Ge": -0.32}, "cells": [{"contact_face": "(111)", "contact_strains_percent": [-4.5, -4.5], "area_angstrom2": 38.4, "formula": "C126H14Ge9Mo24", "electron_barrier_eV": 4.79, "hole_barrier_eV": 0.5, "interface_energy_J_per_m2": 1.31, "k_mesh": [6, 6, 1], "largest_force_eV_per_angstrom": 0.27, "relaxation_settled": true, "thickest_mixed_layer_angstrom": 0.0, "contact_atoms": 33, "contact_atoms_over_3.6_angstrom_from_the_semiconductors": 33, "structure_from_the_learned_potential": {"lattice_angstrom": [[-1.259, 6.541, 0.0], [-5.035, -4.361, 0.0], [1.169, -0.731, 36.159]], "species": ["Ge", "Mo", "Mo", "Mo", "Ge", "Mo", "Mo", "Mo", "Ge", "H", "H", "H", "H", "H", "H", "H", "C", "C", "C", "C", "C", "C", "C", "C", "C", "C", "C", "C", "C", "C", "C", "C", "C", "C", "C", "C", "C", "C", "C", "C", "C", "C", "C", "C", "C", "C", "C", "C", "C", "C", "C", "C", "C", "C", "C", "C", "C", "C", "C", "C", "C", "C", "C", "C", "C", "C", "C", "C", "C", "C", "C", "C", "C", "C", "C", "C", "C", "C", "C", "C", "C", "C", "C", "C", "C", "C", "C", "C", "C", "C", "C", "C", "C", "C", "C", "C", "C", "C", "C", "C", "C", "C", "C", "C", "C", "C", "C", "C", "C", "C", "C", "C", "C", "C", "C", "C", "C", "C", "C", "C", "C", "C", "C", "C", "C", "C", "C", "C", "C", "C", "C", "C", "C", "C", "C", "C", "C", "C", "C", "C", "C", "C", "H", "H", "H", "H", "H", "H", "H", "Ge", "Mo", "Mo", "Mo", "Ge", "Mo", "Mo", "Mo", "Ge", "Mo", "Mo", "Mo", "Ge", "Mo", "Mo", "Mo", "Ge", "Mo", "Mo", "Mo", "Ge", "Mo", "Mo", "Mo"], "cartesian_positions_angstrom": [[-4.977, -2.972, -15.146], [-4.928, -0.466, -14.317], [-4.093, 2.276, -14.309], [-2.138, 0.177, -14.314], [-2.459, 4.294, -13.614], [-1.427, 1.996, -12.93], [-3.7, -1.975, -12.93], [-6.019, 1.964, -12.926], [-3.719, 0.667, -12.172], [-1.26, 0.728, -9.559], [-2.518, 2.884, -9.561], [-5.028, -1.443, -9.561], [-5.027, 2.909, -9.555], [-2.523, -1.446, -9.552], [-1.246, 5.091, -9.549], [-3.772, 0.723, -9.545], [-1.257, 0.729, -8.456], [-2.516, 2.906, -8.46], [-5.035, -1.451, -8.459], [-2.515, -1.454, -8.451], [-5.037, 2.909, -8.452], [-1.256, 5.091, -8.447], [-3.775, 0.728, -8.449], [-3.774, 3.632, -7.974], [-1.259, 3.634, -7.974], [-5.037, -2.903, -7.968], [-1.259, -0.723, -7.968], [-3.775, -0.728, -7.973], [-2.516, 1.455, -7.97], [-5.032, 1.455, -7.962], [-3.777, 3.633, -6.428], [-1.257, 3.63, -6.428], [-3.776, -0.732, -6.428], [-1.256, -0.727, -6.42], [-5.036, 1.45, -6.419], [-5.033, -2.911, -6.424], [-2.514, 1.451, -6.423], [-3.777, 2.18, -5.913], [-2.516, 4.357, -5.914], [-5.035, -0.005, -5.914], [-3.777, -2.184, -5.911], [-1.254, 2.179, -5.91], [-6.29, 2.18, -5.907], [-2.52, -0.005, -5.908], [-2.519, 4.363, -4.37], [-3.778, 2.178, -4.371], [-5.035, -0.001, -4.374], [-1.259, 2.181, -4.366], [-5.038, -4.361, -4.366], [-3.772, -2.18, -4.371], [-2.521, 0.0, -4.367], [-5.031, -1.454, -3.855], [-1.258, 5.086, -3.855], [-3.78, 0.725, -3.852], [-5.037, 2.907, -3.856], [-1.262, 0.725, -3.853], [-2.521, 2.909, -3.855], [-2.518, -1.452, -3.851], [-5.036, -1.454, -2.313], [-1.259, 5.088, -2.313], [-3.777, 0.727, -2.313], [-5.036, 2.907, -2.313], [-1.259, 0.727, -2.313], [-2.518, 2.907, -2.313], [-2.518, -1.454, -2.313], [-3.777, -0.727, -1.799], [-5.036, 1.454, -1.799], [-2.518, 1.454, -1.799], [-3.777, 3.634, -1.799], [-5.036, -2.907, -1.799], [-1.259, 3.634, -1.799], [-1.259, -0.727, -1.799], [-3.777, -0.727, -0.257], [-5.036, 1.454, -0.257], [-2.518, 1.454, -0.257], [-3.777, 3.634, -0.257], [-5.036, -2.907, -0.257], [-1.259, 3.634, -0.257], [-1.259, -0.727, -0.257], [-2.518, 0.0, 0.257], [-3.777, 2.18, 0.257], [-1.259, 2.18, 0.257], [-2.518, 4.361, 0.257], [-3.777, -2.18, 0.257], [-5.036, 0.0, 0.257], [-1.259, 6.541, 0.257], [-2.518, 0.0, 1.799], [-3.777, 2.18, 1.799], [-1.259, 2.18, 1.799], [-2.518, 4.361, 1.799], [-3.777, -2.18, 1.799], [-5.036, 0.0, 1.799], [-1.259, 6.541, 1.799], [-1.259, 0.727, 2.313], [-2.518, 2.907, 2.313], [-5.036, -1.454, 2.313], [-1.259, 5.088, 2.313], [-2.518, -1.454, 2.313], [-3.777, 0.727, 2.313], [-5.036, 2.907, 2.313], [-1.258, 0.731, 3.855], [-2.515, 2.908, 3.854], [-5.032, -1.454, 3.854], [-1.257, 5.09, 3.854], [-2.517, -1.453, 3.854], [-3.774, 0.725, 3.855], [-5.034, 2.907, 3.855], [-3.776, -0.727, 4.368], [-1.254, 3.636, 4.362], [-2.517, 1.454, 4.367], [-3.775, 3.634, 4.364], [-5.033, -2.907, 4.365], [-1.258, -0.724, 4.362], [-5.032, 1.453, 4.366], [-3.778, -0.728, 5.908], [-5.037, -2.909, 5.906], [-2.519, 1.453, 5.906], [-3.779, 3.634, 5.905], [-1.262, 3.636, 5.904], [-1.259, -0.723, 5.903], [-5.038, 1.454, 5.906], [-3.779, -2.182, 6.418], [-5.038, 0.0, 6.418], [-2.521, 4.364, 6.416], [-0.001, -0.0, 6.422], [-3.778, 2.18, 6.416], [-1.259, 2.181, 6.414], [-2.519, -0.0, 6.419], [-3.776, -2.181, 7.962], [-3.778, 2.18, 7.96], [-0.002, -0.005, 7.965], [-5.037, -0.0, 7.965], [-2.52, 4.357, 7.964], [-2.52, -0.003, 7.965], [-1.26, 2.18, 7.962], [-5.037, 2.906, 8.44], [-1.262, 5.084, 8.453], [-2.518, -1.455, 8.451], [-5.036, -1.455, 8.445], [-2.519, 2.904, 8.452], [-3.778, 0.727, 8.449], [-1.26, 0.726, 8.445], [-5.037, 2.905, 9.536], [-1.26, 5.094, 9.554], [-5.026, -1.459, 9.546], [-2.523, -1.459, 9.554], [-2.528, 2.902, 9.553], [-3.778, 0.73, 9.552], [-1.256, 0.721, 9.548], [-5.067, 2.841, 12.21], [-1.046, -0.676, 12.974], [-3.829, -1.056, 12.975], [-2.767, 1.527, 12.975], [-1.291, 3.568, 13.661], [-3.857, 3.971, 14.351], [-0.353, 1.145, 14.356], [-4.696, 1.23, 14.357], [-2.547, -0.066, 15.185], [-2.542, 2.489, 15.877], [-4.763, -1.337, 15.877], [-1.602, 5.192, 15.879], [-5.066, 2.842, 16.615], [-1.295, 1.032, 17.345], [-4.127, 0.472, 17.346], [-2.23, -1.704, 17.349], [-1.289, 3.568, 18.102], [-1.288, 6.105, 18.853], [-3.489, 2.301, 18.854], [-4.132, -2.067, 18.857], [-2.549, -0.066, 19.587], [-5.076, 0.286, 20.324], [-2.852, 4.111, 20.325], [-0.986, 1.941, 20.326]]}, "structure_relaxed_in_r2scan": {"lattice_angstrom": [[-1.259, 6.541, 0.0], [-5.035, -4.361, 0.0], [1.159, -0.724, 36.231]], "species": ["Ge", "Mo", "Mo", "Mo", "Ge", "Mo", "Mo", "Mo", "Ge", "H", "H", "H", "H", "H", "H", "H", "C", "C", "C", "C", "C", "C", "C", "C", "C", "C", "C", "C", "C", "C", "C", "C", "C", "C", "C", "C", "C", "C", "C", "C", "C", "C", "C", "C", "C", "C", "C", "C", "C", "C", "C", "C", "C", "C", "C", "C", "C", "C", "C", "C", "C", "C", "C", "C", "C", "C", "C", "C", "C", "C", "C", "C", "C", "C", "C", "C", "C", "C", "C", "C", "C", "C", "C", "C", "C", "C", "C", "C", "C", "C", "C", "C", "C", "C", "C", "C", "C", "C", "C", "C", "C", "C", "C", "C", "C", "C", "C", "C", "C", "C", "C", "C", "C", "C", "C", "C", "C", "C", "C", "C", "C", "C", "C", "C", "C", "C", "C", "C", "C", "C", "C", "C", "C", "C", "C", "C", "C", "C", "C", "C", "C", "C", "H", "H", "H", "H", "H", "H", "H", "Ge", "Mo", "Mo", "Mo", "Ge", "Mo", "Mo", "Mo", "Ge", "Mo", "Mo", "Mo", "Ge", "Mo", "Mo", "Mo", "Ge", "Mo", "Mo", "Mo", "Ge", "Mo", "Mo", "Mo"], "cartesian_positions_angstrom": [[-4.986, -2.962, -15.146], [-4.904, -0.49, -14.337], [-4.13, 2.263, -14.335], [-2.123, 0.198, -14.357], [-2.449, 4.273, -13.64], [-1.422, 1.991, -12.892], [-3.668, -1.998, -12.935], [-6.085, 1.991, -12.929], [-3.712, 0.671, -12.238], [-1.269, 0.724, -9.571], [-2.521, 2.915, -9.565], [-5.025, -1.457, -9.567], [-5.046, 2.893, -9.571], [-2.518, -1.452, -9.565], [-1.272, 5.086, -9.568], [-3.78, 0.712, -9.558], [-1.263, 0.724, -8.466], [-2.521, 2.906, -8.46], [-5.035, -1.456, -8.462], [-2.521, -1.454, -8.461], [-5.036, 2.901, -8.465], [-1.265, 5.084, -8.464], [-3.778, 0.718, -8.458], [-3.78, 3.635, -7.973], [-1.259, 3.63, -7.97], [-5.038, -2.91, -7.976], [-1.263, -0.728, -7.971], [-3.778, -0.734, -7.966], [-2.522, 1.45, -7.972], [-5.038, 1.446, -7.971], [-3.777, 3.634, -6.424], [-1.259, 3.635, -6.42], [-3.777, -0.728, -6.417], [-1.262, -0.728, -6.421], [-5.04, 1.45, -6.423], [-5.035, -2.909, -6.426], [-2.518, 1.449, -6.427], [-3.779, 2.179, -5.914], [-2.519, 4.36, -5.917], [-5.036, -0.002, -5.909], [-3.776, -2.183, -5.912], [-1.26, 2.179, -5.915], [-6.297, 2.179, -5.911], [-2.519, -0.001, -5.909], [-2.518, 4.359, -4.371], [-3.778, 2.181, -4.37], [-5.036, -0.001, -4.368], [-1.262, 2.182, -4.371], [-5.036, -4.362, -4.369], [-3.777, -2.182, -4.369], [-2.517, -0.0, -4.368], [-5.036, -1.455, -3.855], [-1.258, 5.088, -3.854], [-3.776, 0.727, -3.855], [-5.038, 2.906, -3.855], [-1.258, 0.727, -3.855], [-2.521, 2.905, -3.852], [-2.52, -1.453, -3.855], [-5.036, -1.454, -2.313], [-1.259, 5.088, -2.313], [-3.777, 0.727, -2.313], [-5.036, 2.907, -2.313], [-1.259, 0.727, -2.313], [-2.518, 2.907, -2.313], [-2.518, -1.454, -2.313], [-3.777, -0.727, -1.799], [-5.036, 1.454, -1.799], [-2.518, 1.454, -1.799], [-3.777, 3.634, -1.799], [-5.036, -2.907, -1.799], [-1.259, 3.634, -1.799], [-1.259, -0.727, -1.799], [-3.777, -0.727, -0.257], [-5.036, 1.454, -0.257], [-2.518, 1.454, -0.257], [-3.777, 3.634, -0.257], [-5.036, -2.907, -0.257], [-1.259, 3.634, -0.257], [-1.259, -0.727, -0.257], [-2.518, 0.0, 0.257], [-3.777, 2.18, 0.257], [-1.259, 2.18, 0.257], [-2.518, 4.361, 0.257], [-3.777, -2.18, 0.257], [-5.036, 0.0, 0.257], [-1.259, 6.541, 0.257], [-2.518, 0.0, 1.799], [-3.777, 2.18, 1.799], [-1.259, 2.18, 1.799], [-2.518, 4.361, 1.799], [-3.777, -2.18, 1.799], [-5.036, 0.0, 1.799], [-1.259, 6.541, 1.799], [-1.259, 0.727, 2.313], [-2.518, 2.907, 2.313], [-5.036, -1.454, 2.313], [-1.259, 5.088, 2.313], [-2.518, -1.454, 2.313], [-3.777, 0.727, 2.313], [-5.036, 2.907, 2.313], [-1.256, 0.73, 3.859], [-2.517, 2.907, 3.856], [-5.031, -1.454, 3.858], [-1.256, 5.09, 3.856], [-2.514, -1.453, 3.858], [-3.772, 0.727, 3.86], [-5.033, 2.907, 3.859], [-3.774, -0.727, 4.368], [-1.256, 3.636, 4.371], [-2.514, 1.455, 4.37], [-3.774, 3.635, 4.371], [-5.032, -2.905, 4.371], [-1.256, -0.724, 4.37], [-5.032, 1.452, 4.37], [-3.774, -0.724, 5.909], [-5.034, -2.907, 5.913], [-2.515, 1.454, 5.911], [-3.775, 3.636, 5.913], [-1.255, 3.633, 5.916], [-1.257, -0.729, 5.914], [-5.032, 1.453, 5.912], [-3.774, -2.178, 6.423], [-5.032, -0.0, 6.425], [-2.515, 4.358, 6.425], [0.002, -0.001, 6.425], [-3.774, 2.181, 6.422], [-1.256, 2.18, 6.426], [-2.514, 0.001, 6.424], [-3.774, -2.181, 7.97], [-3.776, 2.18, 7.969], [0.006, -0.0, 7.971], [-5.031, 0.001, 7.973], [-2.516, 4.362, 7.973], [-2.511, -0.002, 7.972], [-1.254, 2.179, 7.975], [-5.032, 2.909, 8.454], [-1.255, 5.089, 8.46], [-2.517, -1.453, 8.46], [-5.03, -1.453, 8.456], [-2.516, 2.906, 8.459], [-3.77, 0.727, 8.458], [-1.253, 0.725, 8.461], [-5.027, 2.909, 9.554], [-1.253, 5.086, 9.565], [-5.027, -1.454, 9.561], [-2.519, -1.449, 9.565], [-2.517, 2.906, 9.564], [-3.768, 0.73, 9.563], [-1.252, 0.724, 9.566], [-5.084, 2.81, 12.282], [-1.077, -0.693, 12.94], [-3.871, -1.059, 12.983], [-2.717, 1.487, 12.973], [-1.315, 3.565, 13.681], [-3.894, 3.97, 14.382], [-0.381, 1.102, 14.401], [-4.669, 1.218, 14.382], [-2.553, -0.1, 15.193], [-2.555, 2.486, 15.913], [-4.779, -1.361, 15.913], [-1.577, 5.187, 15.92], [-5.07, 2.836, 16.647], [-1.304, 1.018, 17.375], [-4.135, 0.465, 17.369], [-2.231, -1.719, 17.384], [-1.302, 3.558, 18.138], [-1.299, 6.099, 18.901], [-3.504, 2.29, 18.907], [-4.149, -2.067, 18.893], [-2.569, -0.079, 19.628], [-5.084, 0.27, 20.362], [-2.861, 4.117, 20.362], [-1.027, 1.929, 20.356]]}}, {"contact_face": "(111)", "contact_strains_percent": [-4.5, -4.5], "area_angstrom2": 38.4, "formula": "C154H14Ge9Mo24", "electron_barrier_eV": 4.75, "hole_barrier_eV": 0.55, "interface_energy_J_per_m2": 1.31, "k_mesh": [6, 6, 1], "largest_force_eV_per_angstrom": 0.123, "relaxation_settled": true, "thickest_mixed_layer_angstrom": 0.0, "contact_atoms": 33, "contact_atoms_over_3.6_angstrom_from_the_semiconductors": 33, "structure_from_the_learned_potential": {"lattice_angstrom": [[-1.259, 6.541, 0.0], [-5.035, -4.361, 0.0], [-2.469, -0.068, 40.322]], "species": ["Ge", "Mo", "Mo", "Mo", "Ge", "Mo", "Mo", "Mo", "Ge", "H", "H", "H", "H", "H", "H", "H", "C", "C", "C", "C", "C", "C", "C", "C", "C", "C", "C", "C", "C", "C", "C", "C", "C", "C", "C", "C", "C", "C", "C", "C", "C", "C", "C", "C", "C", "C", "C", "C", "C", "C", "C", "C", "C", "C", "C", "C", "C", "C", "C", "C", "C", "C", "C", "C", "C", "C", "C", "C", "C", "C", "C", "C", "C", "C", "C", "C", "C", "C", "C", "C", "C", "C", "C", "C", "C", "C", "C", "C", "C", "C", "C", "C", "C", "C", "C", "C", "C", "C", "C", "C", "C", "C", "C", "C", "C", "C", "C", "C", "C", "C", "C", "C", "C", "C", "C", "C", "C", "C", "C", "C", "C", "C", "C", "C", "C", "C", "C", "C", "C", "C", "C", "C", "C", "C", "C", "C", "C", "C", "C", "C", "C", "C", "C", "C", "C", "C", "C", "C", "C", "C", "C", "C", "C", "C", "C", "C", "C", "C", "C", "C", "C", "C", "C", "C", "C", "C", "C", "C", "C", "C", "H", "H", "H", "H", "H", "H", "H", "Ge", "Mo", "Mo", "Mo", "Ge", "Mo", "Mo", "Mo", "Ge", "Mo", "Mo", "Mo", "Ge", "Mo", "Mo", "Mo", "Ge", "Mo", "Mo", "Mo", "Ge", "Mo", "Mo", "Mo"], "cartesian_positions_angstrom": [[-3.813, -0.703, -17.249], [-0.926, 4.953, -16.422], [-1.62, 0.509, -16.419], [-3.866, -3.207, -16.413], [-2.557, 2.933, -15.721], [-4.034, 0.894, -15.037], [-2.316, -1.309, -15.031], [-5.096, -1.691, -15.034], [-0.039, 0.021, -14.277], [-3.786, 2.186, -11.61], [-3.767, -2.177, -11.607], [-2.502, 0.012, -11.605], [-5.033, 0.012, -11.609], [-2.508, 4.382, -11.606], [-1.246, 2.177, -11.607], [-6.28, 2.188, -11.592], [-3.773, 2.19, -10.509], [-3.769, -2.173, -10.504], [-2.51, 0.01, -10.502], [-2.509, 4.373, -10.504], [-5.028, 0.01, -10.506], [-1.252, 2.189, -10.505], [-5.027, -4.351, -10.496], [-2.512, 2.917, -10.022], [-5.027, -1.444, -10.018], [-3.769, 0.738, -10.019], [-2.51, -1.445, -10.019], [-5.028, 2.916, -10.013], [-1.249, 5.098, -10.013], [-1.251, 0.735, -10.014], [-2.515, -1.444, -8.472], [-5.034, -1.443, -8.471], [-5.032, 2.915, -8.467], [-2.517, 2.917, -8.475], [-1.258, 5.097, -8.468], [-1.258, 0.736, -8.468], [-3.776, 0.739, -8.474], [-1.258, -0.718, -7.957], [-3.773, 3.644, -7.956], [-5.033, 1.461, -7.954], [-2.517, 1.464, -7.957], [-3.774, -0.714, -7.963], [-1.259, 3.643, -7.957], [-5.033, -2.897, -7.957], [-1.26, -0.719, -6.419], [-3.775, 3.643, -6.416], [-2.519, 1.461, -6.416], [-5.035, 1.46, -6.415], [-3.774, -0.719, -6.423], [-1.259, 3.641, -6.418], [-5.033, -2.9, -6.417], [-1.258, 2.188, -5.903], [-3.775, -2.171, -5.902], [-5.034, 0.004, -5.904], [-6.296, 2.187, -5.901], [-2.516, 0.007, -5.904], [-3.777, 2.19, -5.901], [-2.515, 4.371, -5.903], [-3.776, 2.186, -4.36], [-1.256, 2.182, -4.363], [-2.514, 4.364, -4.362], [-3.774, -2.176, -4.363], [-2.514, 0.004, -4.365], [-5.033, 0.001, -4.363], [-5.032, -4.356, -4.362], [-5.033, -1.453, -3.85], [-1.254, 5.094, -3.849], [-3.774, 0.731, -3.85], [-5.034, 2.914, -3.849], [-1.255, 0.73, -3.85], [-2.513, 2.909, -3.85], [-2.515, -1.449, -3.849], [-5.036, -1.454, -2.313], [-1.259, 5.088, -2.313], [-3.777, 0.727, -2.313], [-5.036, 2.907, -2.313], [-1.259, 0.727, -2.313], [-2.518, 2.907, -2.313], [-2.518, -1.454, -2.313], [-3.777, -0.727, -1.799], [-5.036, 1.454, -1.799], [-2.518, 1.454, -1.799], [-3.777, 3.634, -1.799], [-5.036, -2.907, -1.799], [-1.259, 3.634, -1.799], [-1.259, -0.727, -1.799], [-3.777, -0.727, -0.257], [-5.036, 1.454, -0.257], [-2.518, 1.454, -0.257], [-3.777, 3.634, -0.257], [-5.036, -2.907, -0.257], [-1.259, 3.634, -0.257], [-1.259, -0.727, -0.257], [-2.518, 0.0, 0.257], [-3.777, 2.18, 0.257], [-1.259, 2.18, 0.257], [-2.518, 4.361, 0.257], [-3.777, -2.18, 0.257], [-5.036, 0.0, 0.257], [-1.259, 6.541, 0.257], [-2.518, 0.0, 1.799], [-3.777, 2.18, 1.799], [-1.259, 2.18, 1.799], [-2.518, 4.361, 1.799], [-3.777, -2.18, 1.799], [-5.036, 0.0, 1.799], [-1.259, 6.541, 1.799], [-1.259, 0.727, 2.313], [-2.518, 2.907, 2.313], [-5.036, -1.454, 2.313], [-1.259, 5.088, 2.313], [-2.518, -1.454, 2.313], [-3.777, 0.727, 2.313], [-5.036, 2.907, 2.313], [-1.262, 0.722, 3.851], [-2.52, 2.904, 3.852], [-5.04, -1.46, 3.85], [-1.261, 5.084, 3.851], [-2.521, -1.459, 3.85], [-3.779, 0.722, 3.849], [-5.039, 2.903, 3.85], [-5.036, 1.45, 4.364], [-3.78, 3.629, 4.366], [-1.262, -0.732, 4.363], [-5.039, -2.912, 4.363], [-1.26, 3.631, 4.365], [-2.521, 1.448, 4.364], [-3.78, -0.732, 4.363], [-5.039, 1.448, 5.905], [-3.782, 3.627, 5.907], [-1.264, -0.733, 5.903], [-5.04, -2.914, 5.904], [-3.78, -0.732, 5.903], [-2.523, 1.447, 5.905], [-1.263, 3.628, 5.905], [-3.781, 2.174, 6.421], [-2.521, 4.354, 6.418], [-3.782, -2.185, 6.419], [-1.264, 2.174, 6.418], [-2.522, -0.006, 6.418], [-5.039, -0.007, 6.419], [-1.264, 6.535, 6.418], [-2.523, 4.355, 7.958], [-3.782, 2.173, 7.959], [-3.781, -2.186, 7.959], [-1.264, 2.174, 7.959], [-2.522, -0.005, 7.958], [-5.042, -4.369, 7.958], [-5.042, -0.007, 7.959], [-5.039, -1.461, 8.47], [-1.264, 5.082, 8.472], [-1.263, 0.72, 8.472], [-2.522, -1.459, 8.472], [-3.782, 0.72, 8.47], [-2.525, 2.901, 8.471], [-5.041, 2.902, 8.468], [-5.042, -1.458, 10.015], [-1.264, 5.082, 10.017], [-2.525, 2.902, 10.015], [-1.266, 0.722, 10.018], [-2.524, -1.458, 10.019], [-3.783, 0.722, 10.017], [-5.042, 2.901, 10.018], [-1.267, 3.628, 10.495], [-1.264, -0.732, 10.505], [-3.784, 3.63, 10.498], [-5.042, -2.912, 10.501], [-2.525, 1.45, 10.503], [-5.042, 1.448, 10.503], [-3.783, -0.731, 10.504], [-1.263, 3.628, 11.591], [-3.776, 3.636, 11.599], [-1.259, -0.722, 11.608], [-5.039, -2.906, 11.602], [-2.531, 1.455, 11.606], [-5.048, 1.439, 11.604], [-3.778, -0.733, 11.607], [-1.25, 3.594, 14.266], [-2.287, -1.646, 15.031], [-1.23, 0.945, 15.032], [-4.0, 0.568, 15.033], [-5.023, 2.866, 15.721], [-4.701, -1.253, 16.41], [-1.619, 5.202, 16.413], [-2.456, 2.465, 16.413], [-2.504, -0.042, 17.243], [-4.715, 1.24, 17.934], [-0.29, 1.229, 17.937], [-3.774, 3.946, 17.937], [-1.247, 3.593, 18.672], [-2.83, 1.592, 19.403], [-0.928, -0.581, 19.404], [-3.764, -1.138, 19.406], [-5.022, 2.866, 20.16], [-0.927, 1.955, 20.911], [-2.824, 4.131, 20.913], [-5.03, 0.328, 20.915], [-2.506, -0.041, 21.644], [-4.076, -2.054, 22.381], [-3.464, 2.32, 22.38], [-1.243, 6.148, 22.384]]}, "structure_relaxed_in_r2scan": {"lattice_angstrom": [[-1.259, 6.541, 0.0], [-5.035, -4.361, 0.0], [-2.465, -0.081, 40.372]], "species": ["Ge", "Mo", "Mo", "Mo", "Ge", "Mo", "Mo", "Mo", "Ge", "H", "H", "H", "H", "H", "H", "H", "C", "C", "C", "C", "C", "C", "C", "C", "C", "C", "C", "C", "C", "C", "C", "C", "C", "C", "C", "C", "C", "C", "C", "C", "C", "C", "C", "C", "C", "C", "C", "C", "C", "C", "C", "C", "C", "C", "C", "C", "C", "C", "C", "C", "C", "C", "C", "C", "C", "C", "C", "C", "C", "C", "C", "C", "C", "C", "C", "C", "C", "C", "C", "C", "C", "C", "C", "C", "C", "C", "C", "C", "C", "C", "C", "C", "C", "C", "C", "C", "C", "C", "C", "C", "C", "C", "C", "C", "C", "C", "C", "C", "C", "C", "C", "C", "C", "C", "C", "C", "C", "C", "C", "C", "C", "C", "C", "C", "C", "C", "C", "C", "C", "C", "C", "C", "C", "C", "C", "C", "C", "C", "C", "C", "C", "C", "C", "C", "C", "C", "C", "C", "C", "C", "C", "C", "C", "C", "C", "C", "C", "C", "C", "C", "C", "C", "C", "C", "C", "C", "C", "C", "C", "C", "H", "H", "H", "H", "H", "H", "H", "Ge", "Mo", "Mo", "Mo", "Ge", "Mo", "Mo", "Mo", "Ge", "Mo", "Mo", "Mo", "Ge", "Mo", "Mo", "Mo", "Ge", "Mo", "Mo", "Mo", "Ge", "Mo", "Mo", "Mo"], "cartesian_positions_angstrom": [[-3.812, -0.716, -17.261], [-0.89, 4.959, -16.447], [-1.639, 0.486, -16.474], [-3.893, -3.186, -16.451], [-2.575, 2.953, -15.75], [-3.963, 0.87, -15.042], [-2.347, -1.304, -15.004], [-5.136, -1.679, -15.052], [-0.051, 0.013, -14.356], [-3.789, 2.181, -11.618], [-3.787, -2.181, -11.622], [-2.534, -0.003, -11.621], [-5.042, -0.002, -11.621], [-2.527, 4.364, -11.619], [-1.265, 2.18, -11.621], [-6.304, 2.181, -11.613], [-3.787, 2.178, -10.514], [-3.787, -2.184, -10.517], [-2.527, -0.003, -10.516], [-2.527, 4.359, -10.515], [-5.045, -0.002, -10.516], [-1.268, 2.179, -10.517], [-5.045, -4.363, -10.513], [-2.526, 2.905, -10.029], [-5.044, -1.456, -10.031], [-3.786, 0.723, -10.03], [-2.528, -1.456, -10.031], [-5.045, 2.904, -10.027], [-1.268, 5.085, -10.028], [-1.268, 0.725, -10.028], [-2.525, -1.454, -8.482], [-5.042, -1.454, -8.481], [-5.042, 2.907, -8.479], [-2.525, 2.906, -8.478], [-1.265, 5.085, -8.481], [-1.267, 0.727, -8.481], [-3.784, 0.726, -8.479], [-1.265, -0.728, -7.968], [-3.783, 3.635, -7.968], [-5.042, 1.453, -7.968], [-2.525, 1.451, -7.965], [-3.783, -0.728, -7.967], [-1.265, 3.633, -7.966], [-5.042, -2.908, -7.967], [-1.264, -0.728, -6.426], [-3.783, 3.632, -6.425], [-2.523, 1.452, -6.423], [-5.041, 1.45, -6.424], [-3.783, -0.729, -6.423], [-1.263, 3.631, -6.423], [-5.041, -2.91, -6.424], [-1.264, 2.179, -5.911], [-3.781, -2.183, -5.91], [-5.04, -0.003, -5.911], [-6.3, 2.177, -5.91], [-2.522, -0.002, -5.91], [-3.781, 2.179, -5.912], [-2.523, 4.359, -5.912], [-3.779, 2.179, -4.37], [-1.26, 2.179, -4.37], [-2.52, 4.36, -4.369], [-3.778, -2.183, -4.368], [-2.518, -0.002, -4.367], [-5.037, -0.001, -4.37], [-5.038, -4.362, -4.368], [-5.036, -1.454, -3.854], [-1.26, 5.086, -3.853], [-3.777, 0.726, -3.855], [-5.036, 2.905, -3.853], [-1.26, 0.726, -3.852], [-2.519, 2.907, -3.855], [-2.519, -1.455, -3.854], [-5.036, -1.454, -2.313], [-1.259, 5.088, -2.313], [-3.777, 0.727, -2.313], [-5.036, 2.907, -2.313], [-1.259, 0.727, -2.313], [-2.518, 2.907, -2.313], [-2.518, -1.454, -2.313], [-3.777, -0.727, -1.799], [-5.036, 1.454, -1.799], [-2.518, 1.454, -1.799], [-3.777, 3.634, -1.799], [-5.036, -2.907, -1.799], [-1.259, 3.634, -1.799], [-1.259, -0.727, -1.799], [-3.777, -0.727, -0.257], [-5.036, 1.454, -0.257], [-2.518, 1.454, -0.257], [-3.777, 3.634, -0.257], [-5.036, -2.907, -0.257], [-1.259, 3.634, -0.257], [-1.259, -0.727, -0.257], [-2.518, 0.0, 0.257], [-3.777, 2.18, 0.257], [-1.259, 2.18, 0.257], [-2.518, 4.361, 0.257], [-3.777, -2.18, 0.257], [-5.036, 0.0, 0.257], [-1.259, 6.541, 0.257], [-2.518, 0.0, 1.799], [-3.777, 2.18, 1.799], [-1.259, 2.18, 1.799], [-2.518, 4.361, 1.799], [-3.777, -2.18, 1.799], [-5.036, 0.0, 1.799], [-1.259, 6.541, 1.799], [-1.259, 0.727, 2.313], [-2.518, 2.907, 2.313], [-5.036, -1.454, 2.313], [-1.259, 5.088, 2.313], [-2.518, -1.454, 2.313], [-3.777, 0.727, 2.313], [-5.036, 2.907, 2.313], [-1.256, 0.73, 3.853], [-2.517, 2.909, 3.854], [-5.034, -1.451, 3.854], [-1.257, 5.089, 3.853], [-2.517, -1.452, 3.854], [-3.775, 0.728, 3.854], [-5.034, 2.909, 3.855], [-5.034, 1.455, 4.366], [-3.774, 3.636, 4.368], [-1.256, -0.725, 4.369], [-5.033, -2.904, 4.369], [-1.258, 3.636, 4.367], [-2.516, 1.455, 4.368], [-3.774, -0.725, 4.368], [-5.032, 1.455, 5.908], [-3.774, 3.638, 5.91], [-1.255, -0.724, 5.91], [-5.032, -2.905, 5.91], [-3.772, -0.724, 5.91], [-2.514, 1.457, 5.91], [-1.253, 3.636, 5.909], [-3.774, 2.185, 6.422], [-2.514, 4.363, 6.423], [-3.774, -2.178, 6.424], [-1.255, 2.183, 6.424], [-2.512, 0.004, 6.424], [-5.03, 0.002, 6.424], [-1.255, 6.544, 6.423], [-2.514, 4.362, 7.967], [-3.772, 2.183, 7.966], [-3.772, -2.181, 7.967], [-1.255, 2.183, 7.966], [-2.514, 0.001, 7.968], [-5.031, -4.36, 7.966], [-5.031, 0.004, 7.965], [-5.03, -1.451, 8.476], [-1.256, 5.089, 8.478], [-1.254, 0.729, 8.479], [-2.514, -1.453, 8.476], [-3.772, 0.73, 8.478], [-2.514, 2.909, 8.476], [-5.031, 2.907, 8.478], [-5.03, -1.452, 10.025], [-1.252, 5.09, 10.026], [-2.511, 2.906, 10.024], [-1.25, 0.728, 10.028], [-2.512, -1.452, 10.026], [-3.769, 0.727, 10.028], [-5.029, 2.909, 10.028], [-1.253, 3.635, 10.511], [-1.253, -0.726, 10.514], [-3.769, 3.636, 10.514], [-5.029, -2.904, 10.515], [-2.51, 1.453, 10.514], [-5.027, 1.454, 10.515], [-3.771, -0.726, 10.514], [-1.259, 3.633, 11.611], [-3.77, 3.631, 11.619], [-1.254, -0.73, 11.619], [-5.032, -2.901, 11.619], [-2.515, 1.45, 11.619], [-5.029, 1.45, 11.618], [-3.77, -0.727, 11.619], [-1.238, 3.613, 14.317], [-2.36, -1.606, 15.004], [-1.189, 0.943, 15.014], [-3.98, 0.571, 14.967], [-5.009, 2.855, 15.718], [-4.685, -1.22, 16.435], [-1.658, 5.208, 16.409], [-2.431, 2.452, 16.413], [-2.513, -0.02, 17.222], [-4.752, 1.23, 17.953], [-0.288, 1.244, 17.945], [-3.768, 3.936, 17.944], [-1.257, 3.585, 18.677], [-2.835, 1.602, 19.408], [-0.929, -0.587, 19.396], [-3.764, -1.138, 19.405], [-5.024, 2.863, 20.166], [-0.918, 1.943, 20.925], [-2.824, 4.132, 20.937], [-5.025, 0.322, 20.928], [-2.496, -0.04, 21.656], [-4.037, -2.046, 22.38], [-3.466, 2.301, 22.388], [-1.244, 6.15, 22.389]]}}], "notes_on_the_results": {"notes": ["at hole barriers under 0.59 eV the Fermi level is inside r²SCAN's own valence band, whose holes may hold the barrier up", "the search could add or remove atoms at the chemical potentials given, as if from a reservoir, and the interface energy includes what that gained; had the two crystals been their only source, with pure elements left over, the same cells would give 1.38 J/m², or less if those elements reacted in turn"]}, "run_times": ["structure search with the learned potential PET-MAD, 2 runs (173 to 201 atoms): 1,069 to 2,522 s each on 16 vCPUs (AMD EPYC).", "r²SCAN relaxation in our DFT code, 2 runs (173 to 201 atoms): 148 to 221 s each on 16 vCPUs (Intel Xeon).", "r²SCAN single point in our DFT code, 2 runs (173 to 201 atoms): 781 to 1,062 s each on 16 vCPUs (Intel Xeon)."]}